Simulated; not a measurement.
{"formula": "C12H11IN2S", "space_group": "Cc", "property": "band gap", "method": {"name": "HSE06, without phonons or spin–orbit coupling, but for the values that name the coupling", "program": "dft", "known_error": ""}, "notes": ["The change that spin–orbit coupling makes to the gap is from HSE06 made self-consistent with it."], "structure": {"cell": {"a": 6.217, "b": 29.583, "c": 7.286, "beta": 115.3}, "sites": [["C", "4a", 0, 0.0055, 0], ["C", "4a", -0.0012, 0.294, 0.1442], ["C", "4a", 0.0508, 0.4759, 0.9407], ["C", "4a", 0.0619, 0.3784, 0.0955], ["C", "4a", 0.0714, 0.2559, 0.0853], ["C", "4a", 0.0938, 0.4783, 0.4346], ["C", "4a", 0.1871, 0.3969, 0.9984], ["C", "4a", 0.2074, 0.3228, 0.9777], ["C", "4a", 0.233, 0.4444, 0.9788], ["C", "4a", 0.3179, 0.4635, 0.4618], ["C", "4a", 0.401, 0.3635, 0.7965], ["C", "4a", 0.4592, 0.4597, 0.0108], ["H", "4a", 0.0399, 0.2211, 0.1102], ["H", "4a", 0.0855, 0.1472, 0.3805], ["H", "4a", 0.1036, 0.0644, 0.5501], ["H", "4a", 0.1749, 0.0175, 0.0243], ["H", "4a", 0.3088, 0.3418, 0.6648], ["H", "4a", 0.3532, 0.4279, 0.4514], ["H", "4a", 0.3956, 0.2019, 0.7309], ["H", "4a", 0.3963, 0.3978, 0.7434], ["H", "4a", 0.3748, 0.0361, 0.4133], ["H", "4a", 0.4525, 0.046, 0.908], ["H", "4a", 0.4766, 0.1065, 0.6817], ["N", "4a", 0.0769, 0.3322, 0.0809], ["N", "4a", 0.2764, 0.3615, 0.9253], ["S", "4a", 0.2399, 0.2662, 0.9505], ["I", "4a", 0.234, 0.1435, 0.9569]], "relaxed_in": "r²SCAN+rVV10", "starting_structure": "a measured one from the Crystallography Open Database"}, "values": {"band_gap_eV": 3.88, "gap_type": "direct", "valence_top_at": "Γ", "conduction_bottom_at": "Γ", "least_direct_gap_eV": 3.88, "band_gap_with_spin_orbit_eV": 3.67, "least_direct_gap_with_spin_orbit_eV": 3.67}, "ground_state": {"method": "r²SCAN+rVV10", "program": "dft", "energy_above_hull_meV_per_atom": 228, "band_gap_eV": 3.17, "band_gap_with_spin_orbit_eV": 2.98, "magnetic_order": "none"}, "notes_on_the_results": {"notes": ["The remaining notes are on the crystal's structure and ground state.", "Its volume ends 5% smaller than in the measured structure from which it began. The calculation leaves out thermal and zero-point expansion."]}, "run_times": {"this_property": ["HSE06 single point with band energies, 2 runs (54 atoms): 34 s (9 k-points, bands at 1 k-point) and 56 s (10 k-points, bands at 6 k-points) on 16 vCPUs (Intel Xeon).", "HSE06+SOC single point with band energies (54 atoms, 9 k-points, bands at 1 k-point): 2.7 min on 32 vCPUs (Intel Xeon).", "Together these used 1.8 vCPU-hours."]}}